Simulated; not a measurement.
{"formula": "Fe3Co4Si", "space_group": "I4/mmm", "property": "relaxed structure and formation energy", "method": {"name": "r²SCAN", "program": "dft", "known_error": "On magnetic metals in our tests, it missed measured formation enthalpies by 0.08 eV per atom and volumes by 2% on average. Its competing phases and elements may have used one too. Put on one zero, their energies agreed within 0.13 meV per atom in nine of ten, but about one magnetic run in fifty ended in another state."}, "notes": ["A learned potential took the relaxation's first steps, and DFT finished it. No distortion of lower symmetry was looked for, except any that an order of spins or orbitals brings, so the crystal may be unstable against one.", "The hull is built from a list of measured and predicted phases of these elements, in the same method. Most of those were relaxed by a learned potential and then loosely by DFT, which in a few left the potential's cell as it was.", "In our tests the cohesive energies of 22 transition metals missed by 0.4 eV per atom on average, and a compound carries its elements' errors in proportion.", "The states at the Fermi level are averaged over about 0.1 eV.", "A label such as Fe1 counts that element's sites, in the structure's order.", "The formation energy is relative to ferromagnetic bcc Fe, ferromagnetic fcc Co (lower in r²SCAN than its usual form) and diamond Si.", "Our list of phases has no other structure of this formula, so none was compared.", "r²SCAN puts the magnetic metals Cr, Fe and Co too low in energy beside many of their compounds, so one that has been made can seem unstable, most of all where that element is among its competing phases. In our tests, the formation energies of CoSb, Co₂P, Zr₂Co, HfCo₂, FeGe, FeSi and Cr₃Si lay about 0.1 to 0.2 eV per atom above measured ones, but those of Pt's alloys with Cr or Fe (CrPt₃, FePt, FePt₃ and Fe₃Pt) lay about as far below.", "r²SCAN can give a metal moments that are too large, or that the real one lacks, and can choose the wrong order."], "structure": {"cell": {"a": 3.995, "c": 11.263}, "sites": [["Fe", "2a", 0, 0, 0], ["Fe", "4e", 0, 0, 0.2525], ["Co", "8g", 0, 0.5, 0.1244], ["Si", "2b", 0, 0, 0.5]], "relaxed_in": "r²SCAN", "before_relaxation": {"source": "a calculated one from the Alexandria database", "space_group": "I4/mmm", "cell": {"a": 3.946, "c": 11.549}, "sites": [["Fe", "2a", 0, 0, 0], ["Fe", "4e", 0, 0, 0.2511], ["Co", "8g", 0, 0.5, 0.1212], ["Si", "2b", 0, 0, 0.5]]}}, "values": {"formation_energy_eV_per_atom": -0.304, "energy_above_hull_meV_per_atom": 13, "cohesive_energy_eV_per_atom": 5.0, "band_gap_eV": 0.0, "states_at_fermi_level_per_eV_per_atom": 0.23, "unenhanced_sommerfeld_coefficient_mJ_per_K2_per_mol_of_atoms": 0.53, "density_g_per_cm3": 7.97, "volume_Å3_per_atom": 11.23, "magnetic_order": "ferromagnetic", "kind_of_order_is_decided_in_this_method": true, "net_moment_μB_per_formula_unit": 15.72, "dimensions_of_bonding": 3, "is_polar": false, "nearest_neighbours_Å": {"Fe–Co": 2.43, "Co–Si": 2.44}, "neighbours": {"Fe1": "8 Co at 2.44 Å, 4 Si at 2.82 Å and 2 Fe at 2.84 Å", "Fe2": "8 Co (4 at 2.43 and 4 at 2.46 Å), 1 Si at 2.79 Å and 5 Fe (4 at 2.83 and 1 at 2.84 Å)", "Co": "6 Fe (2 at 2.43, 2 at 2.44 and 2 at 2.46 Å), 2 Si at 2.44 Å and 6 Co (1 at 2.80, 4 at 2.82 and 1 at 2.83 Å)", "Si": "8 Co at 2.44 Å and 6 Fe (2 at 2.79 and 4 at 2.82 Å)"}, "shortest_distances_of_other_pairs_Å": {"Si–Si": 3.99}, "lowest_mixture_of_other_formulas": [{"formula": "FeCo", "space_group": "Pm-3m", "share_of_atoms": 0.5, "formation_energy_eV_per_atom": -0.219, "structure_is_from": "the Materials Project"}, {"formula": "Co2FeSi", "space_group": "Fm-3m", "share_of_atoms": 0.5, "formation_energy_eV_per_atom": -0.416, "structure_is_from": "the Materials Project"}], "energy_above_that_mixture_meV_per_atom": 13}, "notes_on_the_results": {"notes": ["The relaxed crystal is itself among the listed phases, one from Alexandria."]}, "run_times": {"relaxation_and_ground_state": ["The learned potential PET-OMat, first guess at the structure, which DFT may not use (8 atoms): 8 s on 4 vCPUs (Intel Xeon).", "r²SCAN single point, 12 runs: from 6 s (8 atoms, 100 k-points, spin-polarised) to 24 s (16 atoms, 196 k-points, spin-polarised, light settings) on 4 vCPUs, summing to 3.2 min.", "r²SCAN single point, 9 runs (16 atoms, spin-polarised): from 12 s (200 k-points, light settings) to 15 s (486 k-points) on 16 vCPUs (AMD EPYC), summing to 2.0 min.", "r²SCAN relaxation, 2 runs (8 atoms, spin-polarised, 7 steps): 22 s (400 k-points) and 48 s (972 k-points) on 4 vCPUs.", "r²SCAN relaxation, 2 runs (16 atoms, 200 k-points, spin-polarised): 13 s (6 steps) and 30 s (7 steps) on 16 vCPUs (AMD EPYC).", "r²SCAN single point (8 atoms, 400 k-points, spin-polarised, light settings): 2.7 min on 4 vCPUs (AMD EPYC).", "r²SCAN single point with band energies (8 atoms, 972 k-points, bands at 210 k-points, spin-polarised): 32 s on 4 vCPUs (Intel Xeon 6975P-C).", "Together these used 74 vCPU-minutes."]}}